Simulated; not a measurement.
{"formula": "InGaAsP", "space_group": "R3m", "property": "refractive index and optical absorption", "method": {"name": "r²SCAN+rVV10 by independent particles, moved to HSE06's gap, without excitons, local fields, phonons or spin–orbit coupling", "program": "dft", "known_error": "In our tests on 54 crystals with direct gaps over 1.2 eV, it missed the refractive index measured below the gap by 3% on average, while Abbe numbers were about a quarter too high, and absorption near the edge was often only half the measured."}, "caution": "Some of these results are doubtful; see the notes after them.", "values": {"refractive_index_at_long_wavelengths": 3.23, "electronic_permittivity": 10.4, "refractive_index_at_589_nm": 3.67, "refractive_index_at_589_nm_by_polarisation": {"across c": 3.67, "along c": 3.65}, "birefringence_at_long_wavelengths": 0.01, "birefringence_at_589_nm": 0.022, "abbe_number": null, "onset_of_direct_absorption_at_1_per_μm_eV": 0.81, "onset_above_band_gap_eV": 0.1, "onset_of_direct_absorption_at_10_per_μm_eV": 2.46, "direct_absorption_at_589_nm_per_μm": 4.5, "efficiency_of_an_ideal_solar_cell_0.5_μm_thick_by_direct_absorption_percent": 19.9}, "structure": {"cell": {"a": 4.065, "c": 20.116}, "sites": [["In", "3a", 0, 0, 0], ["Ga", "3a", 0, 0, 0.4948], ["As", "3a", 0, 0, 0.6158], ["P", "3a", 0, 0, 0.1266]], "relaxed_in": "r²SCAN+rVV10", "starting_structure": "a calculated one from the Alexandria database"}, "ground_state": {"method": "r²SCAN+rVV10", "program": "dft", "energy_above_hull_meV_per_atom": 88, "magnetic_order": "none"}, "notes_on_the_results": {"notes": ["Every transition is moved up by 0.36 eV, which makes the least direct gap 0.71 eV, as in HSE06. That is also its band gap.", "The transition across r²SCAN+rVV10's least direct gap, at Γ, is allowed: its Kane energy 2|p|²/m is 3.50 eV, as a mean over polarisations (5.3 across c and 0.00 along c). That is summed over the 2 transitions within about 0.03 eV of the lowest.", "Some polarisation reaches 1 per μm at 0.75 eV, and at 1.21 eV all of them do, a spread of 0.46 eV. By axis, it is first reached at 0.75 eV across c and 1.21 eV along c. In between, the strongest absorption falls back to 1.8 per μm, at 1.18 eV.", "Up to 8 eV, the mean ε₂, smoothed, has a peak of 24 at 4.8 eV.", "Light of 589 nm lies above the direct gap, so the index there is the real part of a complex one, which we haven't tested and which can change fast with the wavelength. The mean index rises by 0.5738 from 656 to 486 nm, for an Abbe number of 4.7, which doesn't count, since the crystal absorbs at or near those wavelengths.", "Sunlight (AM1.5G) offers 60.0 mA/cm² above the band gap of 0.71 eV, of which a film 500 nm thick on a mirror, with no reflection at its front, absorbs 50.1. With only the radiative loss of a perfect absorber with that gap, a film's efficiency would be 19.9%. That is as uncertain as the absorption near the edge.", "The shift exceeds the gap that it corrects, so the strength of the absorption near the edge is uncertain.", "Spin–orbit coupling, which is left out, narrows the least direct gap by 0.12 eV, and may move the onsets by as much.", "The onsets share the error of HSE06's gap. In our tests on 27 semiconductors to which it gave under 1 eV, HSE06 missed the measured gap by 0.2 eV on average.", "The remaining notes are on the crystal's structure and ground state.", "In r²SCAN+rVV10, a gap as narrow as this crystal's is often half the real one, or less."]}, "run_times": {"this_property": ["HSE06 single point with band energies (4 atoms, 196 k-points, bands at 2 k-points): 16 s on 16 vCPUs (AMD EPYC).", "r²SCAN+rVV10 single point with independent-particle optics, 2 runs (4 atoms, 392 k-points): 16 s (1 k-point for the optics, 6 empty bands) and 2.0 min (19 empty bands) on 4 vCPUs (AMD EPYC).", "Together these used 13 vCPU-minutes."]}}